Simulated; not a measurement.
{"formula": "Ca3Ag(CO3)4", "space_group": "C2", "property": "Bader charges", "method": {"name": "r²SCAN, with Bader's analysis of the density", "program": "our DFT code", "known_error": "In our tests on over 100 crystals, our DFT code's and VASP's mean charges of an element differed by 0.01 e in the median, and by about 0.3 e at most, in perchlorates, where our DFT code's match a calculation with all the electrons."}, "notes": ["Sites are numbered by element in the order of the structure's list, and are given only where an element's atoms differ by 0.05 e or more.", "A Bader charge is not an oxidation state: in a salt it's usually smaller, and in an alloy it also counts how the atoms share the space.", "Our own script averages the atoms' charges, and gives any maximum of the density on a bond between two like atoms of a non-metal or metalloid to those atoms.", "Electrons between the atoms, as in an electride, count as an atom's unless the density has a maximum there.", "The remaining notes are on the crystal's structure and ground state.", "Without a U, r²SCAN can turn an insulating oxide or halide with moments into a metal.", "r²SCAN can give a metal moments that are too large, or that the real one lacks, and can choose the wrong order."], "caution": "The crystal's structure or ground state is in some doubt; see the notes after the results.", "structure": {"cell": {"a": 8.142, "b": 10.087, "c": 6.53, "beta": 109.71}, "sites": [["Ag", "2a", 0, 0, 0], ["Ca", "2a", 0, 0.4932, 0], ["Ca", "4c", 0.2382, 0.7807, 0.5257], ["C", "2b", 0, 0.0414, 0.5], ["C", "2b", 0, 0.5172, 0.5], ["C", "4c", 0.2407, 0.7509, 0.0216], ["O", "2b", 0, 0.6442, 0.5], ["O", "2b", 0, 0.9147, 0.5], ["O", "4c", 0.0593, 0.4534, 0.3699], ["O", "4c", 0.0704, 0.1049, 0.3809], ["O", "4c", 0.173, 0.8104, 0.1495], ["O", "4c", 0.1988, 0.3177, 0.1016], ["O", "4c", 0.2436, 0.6237, 0.0216]], "relaxed_in": "r²SCAN", "starting_structure": "a calculated one from the Alexandria database"}, "values": {"mean_charges_e": {"Ag": 0.96, "Ca": 1.67, "C": 2.39, "O": -1.29}, "charges_of_unlike_sites_e": {"O1": -1.35, "O2": -1.33, "O3": -1.35, "O4": -1.26, "O5": -1.23, "O6": -1.33, "O7": -1.25}, "mean_basin_volumes_Å3": {"Ag": 18.6, "Ca": 12.1, "C": 3.2, "O": 15.4}}, "ground_state": {"method": "r²SCAN", "program": "our DFT code", "energy_above_hull_meV_per_atom": 43, "magnetic_order": "ferromagnetic"}, "notes_on_the_results": {"notes": ["The remaining notes are on the crystal's structure and ground state.", "The crystal's relaxation began in space group R32 with 20 atoms in the primitive cell, and didn't keep that symmetry."]}, "run_times": {"this_property": ["Our DFT code, r²SCAN single point with Bader charges (20 atoms, 384 k-points, spin-polarised): 1.9 min on 16 vCPUs (AMD EPYC)."]}}